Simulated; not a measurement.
{"formula": "Nb2RhAu2", "space_group": "Immm", "property": "orbital make-up of the electronic states", "method": {"name": "r²SCAN, with Löwdin's projections of the states", "program": "our DFT code", "known_error": "In our tests on 61 crystals, our DFT code and VASP agreed within 0.05 eV on a centre and 1 point on a share nine times in ten, but another choice of orbitals often changes a share by 10 to 60% of itself, and typically moves a centre by 0.1 eV, or by 0.3 for an early metal's d and 0.7 for a metal's p."}, "notes": ["Our DFT code projects the states on free atoms' orbitals, made orthogonal by Löwdin's method, and our own script averages over energy, so counts and shares are approximate.", "A shell's centre is the mean energy of the middle 80% of its filled states, over all its element's atoms, and its marks are the means around their 10% and 90% points. Its count includes its share of the bonds, so a formally empty shell has one too.", "Energies are from the Fermi level, and states are counted down to −12 eV, or −17 for Nb 4d. A shell may have gaps between its marks, so its centre is a mean and needn't be a level. Weight in a distant band can pull a mark far out, and the centre too.", "Densities of states are of both spins, and are converged to about 5%, except beside narrow peaks and in dips. Those at the Fermi level are averaged over about 0.1 eV, so beside a steep edge they take in its tail.", "The rest of the states lies in shells that aren't named, such as most elements' outer s, or in no orbital, as between the atoms. Most metals' empty p shells aren't projected on, so their neighbours' counts and shares take in part of that weight.", "These states are calculated without spin–orbit coupling, which would split Au 5d."], "structure": {"cell": {"a": 2.864, "b": 4.034, "c": 14.374}, "sites": [["Nb", "4i", 0, 0, 0.4058], ["Rh", "2a", 0, 0, 0], ["Au", "4i", 0, 0, 0.1975]], "relaxed_in": "r²SCAN", "starting_structure": "a calculated one from the Alexandria database"}, "values": {"filled_shells": {"Nb 4d": {"electrons_per_atom": 4.3, "centre_eV": -2.28, "lower_mark_eV": -5.6, "upper_mark_eV": -0.3}, "Rh 4d": {"electrons_per_atom": 8.2, "centre_eV": -2.88, "lower_mark_eV": -4.7, "upper_mark_eV": -1.2}, "Au 5d": {"electrons_per_atom": 9.6, "centre_eV": -5.13, "lower_mark_eV": -6.7, "upper_mark_eV": -3.0}}, "states_at_the_fermi_level_per_eV_per_atom": 0.62, "mean_states_per_eV_per_atom_in_ranges_from_the_fermi_level": {"−1.5 to 0 eV": 0.84, "−0.3 to 0 eV": 0.74, "0 to 0.3 eV": 0.66, "0 to 1.5 eV": 0.62}, "shares_at_the_fermi_level_percent": {"Nb 4d": 65, "Rh 4d": 12, "Au 5d": 8, "the rest": 15}, "states_at_the_fermi_level_per_eV_per_atom_of_its_element": {"Nb 4d": 1.01, "Rh 4d": 0.36, "Au 5d": 0.13}}, "ground_state": {"method": "r²SCAN", "program": "our DFT code", "energy_above_hull_meV_per_atom": 24, "magnetic_order": "none"}, "notes_on_the_results": {"notes": ["Within 1.5 eV of the Fermi level the density of states, per eV and atom and averaged over about 0.1 eV, is highest (1.03) at −0.60 eV. Within 1.5 eV of the Fermi level it is lowest (0.32) at +0.55 eV.", "The remaining notes are on the crystal's structure and ground state.", "The crystal's relaxation began in space group C2/m with 5 atoms in the primitive cell, and ended within 0.03 Å of the higher symmetry of space group Immm."]}, "run_times": {"this_property": ["Our DFT code, r²SCAN single point with density of states (5 atoms, 1,053 k-points, 6,647-point k-mesh for the density of states): 39 s on 16 vCPUs (AMD EPYC)."]}}